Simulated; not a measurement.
{"formula": "SrFe3Ge2", "space_group": "P6_3/mmc", "property": "magnetic moments under pressure", "method": {"name": "r²SCAN, from cells of slightly less and more volume with the shape and atoms relaxed, at 0 K", "program": "dft", "known_error": "In our tests of r²SCAN on three strongly magnetic metals, the net moment's fall with pressure was within 12% of the measured one in two of them, but three times too small in YFe₂, and in 29 crystals whose d ln m/d ln V was 1 or more, another meta-GGA found no magnetic order in half, and typically differed by a factor of two in the rest."}, "notes": ["The remaining notes are on the crystal's structure and ground state.", "r²SCAN puts the magnetic metals Cr, Fe and Co too low in energy beside many of their compounds, so one that has been made can seem unstable, most of all where that element is among its competing phases.", "r²SCAN can give a metal moments that are too large, or that the real one lacks, and can choose the wrong order."], "caution": "The crystal's structure or ground state is in some doubt; see the notes after the results.", "values": {"log_moment_slope_with_log_volume": 0.71, "hydrostatic_bulk_modulus_GPa": 81.2}, "structure": {"cell": {"a": 4.072, "c": 14.808}, "sites": [["Sr", "2b", 0, 0, 0.25], ["Fe", "2a", 0, 0, 0], ["Fe", "4f", "1/3", "2/3", 0.0641], ["Ge", "4f", "1/3", "2/3", 0.6007]], "relaxed_in": "r²SCAN", "starting_structure": "a calculated one from the Alexandria database"}, "ground_state": {"method": "r²SCAN", "program": "dft", "energy_above_hull_meV_per_atom": 61, "magnetic_order": "antiferromagnetic", "kind_of_order_is_decided_in_this_method": false}, "notes_on_the_results": {"notes": ["With 2% less and more volume (steps of 0.02 in ln V), and the shape and atoms relaxed, in the same magnetic order, the pressure changes by +1.69 and −1.56 GPa, which is a bulk modulus of 81.2 GPa. Each 1% of volume changes a by 0.26% and c by 0.48%.", "The integral of the spin density's size, which is 1.33 μB per atom, changes by −1.45% when squeezed and by +1.37% when stretched, so d ln m/d ln V is 0.71.", "The remaining notes are on the crystal's structure and ground state.", "The magnetic order is undecided, since the lowest states are too close to rank with confidence."]}, "run_times": {"this_property": ["r²SCAN relaxation in a fixed cell, 5 runs (12 atoms, 576 k-points, spin-polarised): from 20 s (1 step) to 48 s (4 steps) on 16 vCPUs (AMD EPYC), summing to 2.8 min."]}}